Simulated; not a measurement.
{"property": "adsorption energy", "adsorbate": "iPrOH", "adsorbate_name": "isopropanol", "adsorbate_formula": "C3H8O", "surface": "a free monolayer of WS₂", "series": ["Adsorption of water and the alcohols, ROH, on a free monolayer of WS₂, changing the group R", "Adsorption of iPrOH on layered materials, changing the material"], "definition": "The energy of the slab with one adsorbate, less those of the relaxed clean slab and the free adsorbate, so that a negative one means binding. It has no zero-point, thermal or spin–orbit term.", "method": "Plane-wave PAW DFT, with a dipole correction and Gaussian smearing of 0.01 eV, extrapolated to none. r²SCAN+rVV10 relaxed the slabs at a cutoff of 570 eV with a shifted 2×2 mesh. rev-vdW-DF2, RPBE-D3, HSE06-D3 and ωB97M-V are self-consistent single points on those structures, at 510 eV (570 for ωB97M-V). D3 is the dftd3 library's, with zero damping for RPBE and Becke–Johnson damping for HSE06. The free adsorbate is in a box, at Γ, relaxed from a conformer that the learned potential OrbMol chose. The DFT code's cutoffs are the middle of a smooth edge, and its single points have its search for lower electronic states. The slab's runs have no spin, and that with the adsorbate was tested for a magnetic state.", "slab": "The sheet has the bulk crystal's lattice, and one atom is held so that it can't drift. Its cell has 32 S and 16 W, and one adsorbate on one side, which is 0.72 per nm².", "search": "The learned potential PET-MAD with D3 and another learned potential proposed poses from 240 starts and 48 further moves. DFT took a few steps in 10 trials, and went on to relax 4. The search was for the whole molecule, and didn't look for its reactions, whose products may lie much lower. Starts were put in contact, so a barrier may lie between the gas and a structure here.", "known_errors": "Against 9 measured energies of hydrocarbons, N₂ and CO on graphite or graphene, r²SCAN+rVV10 passed our check. It missed them by 0.01 eV on average (3% of their mean), and changes between like cases by 0.02 eV (7%). The other methods' errors in the energies were 6% in rev-vdW-DF2 and 6% in RPBE-D3. No other layered crystal was checked, so this case counts as unchecked. In 76 adsorptions of molecules on silicon and, less often, its oxide and nitride, mostly weak ones, the mean differences from our values corrected to CCSD(T) were 8% (0.05 eV) for r²SCAN+rVV10, 10% for rev-vdW-DF2, 12% for ωB97M-V, 15% for RPBE-D3 and 17% for HSE06-D3. In 70 random cases, two searches that were at least as thorough as this one differed by over 0.05 eV in five (by up to 1.2 eV, or about 50%), and in a sixth only one of them found a minimum with the molecule whole. So a lower structure is missed in a few per cent or more. In 25 cases, 1.3 to 2 times the area moved the energy by 0.02 eV on average (1%), and 0.19 at most. In 27 cases on nine crystalline faces, a slab half as thick again moved it by 0.01 eV on average (1%) and 0.08 at most, but on rutile TiO₂(110) the thickness moved it by up to 0.3 eV (12%).", "adsorption_energy_eV": {"r²SCAN+rVV10": -0.33, "rev-vdW-DF2": -0.31, "RPBE-D3": -0.36, "HSE06-D3": -0.43, "ωB97M-V": -0.38}, "agreement": "The 5 functionals agree on the sign. They span 0.12 eV, or 36% of r²SCAN+rVV10's value.", "in_r²SCAN+rVV10": {"geometry": {"about": "A bond here is a distance within 0.4 Å of the sum of two covalent radii, or 0.3 Å with H.", "binding": "No atom of it is within bonding distance of the surface, and it has no ordinary hydrogen bond.", "pair_that_comes_nearest_to_a_bond_ang": {"adsorbate H to surface S": 2.83}, "height_of_its_lowest_O_over_the_outermost_S_ang": 2.83, "largest_move_in_the_slab_but_for_H_ang": {"S": 0.01}, "shortest_distance_to_its_periodic_images_ang": 8.45}, "parts_of_the_energy_eV": {"straining_the_slab": 0.0, "straining_the_adsorbate": 0.0, "joining_the_two_in_those_shapes": -0.33}, "rVV10's_term_within_the_whole_eV": -0.23, "bader_charges_e": {"net_on_the_adsorbate's_atoms": 0.0}, "dipole_of_the_free_adsorbate_debye": 1.6, "shift_of_the_vacuum_level_on_adsorption_eV": -0.04, "other_relaxed_structures": [{"binding": "No atom of it is within bonding distance of the surface. It donates 1 hydrogen bond.", "energy_from_the_same_zero_eV": -0.32}], "structure": {"about": "In Å, from the slab's nearest atom, with z along the outward normal.", "cell_ang": [[12.682, 0.0, 0.0], [-6.341, 10.983, 0.0], [0.0, 0.0, 24.0]], "adsorbate": ["C 1.54 -2.07 3.76", "C 0.18 -2.32 3.16", "C -0.96 -1.93 4.08", "O 0.12 -3.71 2.84", "H 1.65 -2.64 4.69", "H 2.33 -2.39 3.07", "H 1.68 -1.01 3.98", "H 0.09 -1.73 2.23", "H -1.93 -2.13 3.61", "H -0.90 -2.49 5.01", "H -0.92 -0.86 4.31", "H -0.77 -3.91 2.52"], "nearest_atoms_of_the_slab": ["S 0.00 0.00 0.00", "S 1.59 -2.75 0.00", "S -1.59 -2.75 0.00", "S 0.00 -5.50 0.00", "W 0.00 -1.83 -1.56", "S -3.17 -5.50 0.00", "S 4.75 -2.75 0.00", "S 3.17 0.00 0.00", "W -1.58 -4.58 -1.56", "S -3.17 0.00 0.00"]}}, "orbital_levels_from_the_vacuum_eV": {"about": "A thin slab's edges differ from a thick crystal's, and may be those of either face. An empty level within 1.2 eV of the vacuum is left out.", "r²SCAN+rVV10": {"clean_slab_over_the_whole_zone": {"highest_filled": -5.95, "lowest_empty": -3.98}, "free_adsorbate": {"highest_filled": -6.49}, "clean_slab_on_the_mesh": {"highest_filled": -6.01, "lowest_empty": -3.9}, "with_the_adsorbate_on_the_mesh": {"highest_filled": -5.96, "lowest_empty": -3.85, "shares_of_those_on_the_adsorbate": [0.01, 0.0]}}, "HSE06": {"clean_slab_over_the_whole_zone": {"highest_filled": -6.12, "lowest_empty": -3.79}, "free_adsorbate": {"highest_filled": -7.42}, "clean_slab_on_the_mesh": {"highest_filled": -6.19, "lowest_empty": -3.69}, "with_the_adsorbate_on_the_mesh": {"highest_filled": -6.16, "lowest_empty": -3.67, "shares_of_those_on_the_adsorbate": [0.0, 0.0]}}}, "runs_below": "They are those on the slab with its adsorbate, and any that ran out of memory. The references' had like inputs, and are left out with their warnings. The first steps were stopped after six on purpose, which the DFT code can call a failure.", "run_times": ["relaxations with a learned potential, and not DFT (60 atoms): 38 s on one shared H100.", "search for poses with the learned potential PET-MAD-S 1.6.0 and D3 (60 atoms): 696 s on 16 vCPUs (AMD EPYC).", "r²SCAN+rVV10 first steps from several poses in the DFT code, 3 runs (60 atoms): 679 to 946 s each on 8 vCPUs (AMD EPYC, Intel Xeon).", "r²SCAN+rVV10 relaxation, 4 runs (60 atoms): 48 to 1,006 s each on 8 vCPUs (AMD EPYC, Intel Xeon).", "r²SCAN+rVV10 single point, 3 runs (60 atoms): 338 to 574 s each on 8 vCPUs (AMD EPYC, Intel Xeon).", "rev-vdW-DF2 and RPBE single points (60 atoms): 66 s on 8 vCPUs (Intel Xeon).", "HSE06 single point (60 atoms): 1,389 s on 8 vCPUs (Intel Xeon).", "run in the DFT code that needed more memory: 1,640 s on 8 vCPUs (Intel Xeon).", "ωB97M-V single point (60 atoms): 1,573 s on 16 vCPUs (AMD EPYC)."]}